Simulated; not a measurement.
{"formula": "Ba2Au4SnGe3", "space_group": "P-4m2", "property": "relaxed structure and formation energy", "method": {"name": "r²SCAN", "program": "our DFT code", "known_error": "On alloys and other crystals with few anions or none in our tests, it missed measured formation enthalpies by 0.05 eV per atom and volumes by 1.5% on average. Its competing phases and elements may have used any of our builds. Put on one zero, their energies agreed within 0.13 meV per atom in nine of ten, but about one magnetic run in fifty ended in another state."}, "notes": ["A learned potential took the relaxation's first steps, and DFT finished it. No distortion of lower symmetry was looked for, except any that an order of spins or orbitals brings, so the crystal may be unstable against one.", "The values with spin–orbit coupling rest on a further run, with no atom moved. All the others leave it out. In our tests on six compounds, our DFT code and VASP differed by 0.01 eV per atom on average in the coupling's effect on the formation energy.", "The hull is built from a list of measured and predicted phases of these elements, in the same method. Most of those were relaxed by a learned potential and then loosely by DFT, which in a few left the potential's cell as it was.", "In our tests the cohesive energies of 22 transition metals missed by 0.4 eV per atom on average, and a compound carries its elements' errors in proportion.", "The states at the Fermi level are averaged over about 0.1 eV.", "A label such as Au1 counts that element's sites, in the structure's order.", "The formation energy is relative to bcc Ba, fcc Au, grey Sn and diamond Ge.", "Our list of phases has no other structure of this formula, so none was compared.", "r²SCAN puts grey tin, the reference for Sn, about 0.1 eV per atom too far below white tin, the metal (against the real difference in Mehl et al., arXiv:2010.07168). So a metal's formation energy can be about 0.1 eV too high for each Sn atom, as our fit to measured intermetallics also finds, with a wide scatter. That changes its energy above the hull only where elemental Sn is a competing phase."], "structure": {"cell": {"a": 4.657, "c": 10.897}, "sites": [["Ba", "2g", 0, 0.5, 0.2409], ["Au", "1a", 0, 0, 0], ["Au", "1b", 0.5, 0.5, 0], ["Au", "2g", 0, 0.5, 0.6382], ["Sn", "1c", 0.5, 0.5, 0.5], ["Ge", "1d", 0, 0, 0.5], ["Ge", "2g", 0, 0.5, 0.8782]], "relaxed_in": "r²SCAN", "before_relaxation": {"source": "a calculated one from the Alexandria database", "space_group": "P-4m2", "cell": {"a": 4.71, "c": 11.021}, "sites": [["Ba", "2g", 0, 0.5, 0.2401], ["Au", "1a", 0, 0, 0], ["Au", "1b", 0.5, 0.5, 0], ["Au", "2g", 0, 0.5, 0.6393], ["Sn", "1c", 0.5, 0.5, 0.5], ["Ge", "1d", 0, 0, 0.5], ["Ge", "2g", 0, 0.5, 0.8792]]}}, "values": {"formation_energy_eV_per_atom": -0.545, "energy_above_hull_meV_per_atom": 15, "cohesive_energy_eV_per_atom": 3.81, "band_gap_eV": 0.0, "states_at_fermi_level_per_eV_per_atom": 0.4, "unenhanced_sommerfeld_coefficient_mJ_per_K2_per_mol_of_atoms": 0.95, "density_g_per_cm3": 9.83, "volume_Å3_per_atom": 23.63, "magnetic_order": "none", "formation_energy_with_spin_orbit_eV_per_atom": -0.559, "band_gap_with_spin_orbit_eV": 0.0, "states_at_fermi_level_with_spin_orbit_per_eV_per_atom": 0.41, "dimensions_of_bonding": 3, "is_polar": false, "nearest_neighbours_Å": {"Au–Ge": 2.62, "Au–Sn": 2.77, "Ba–Au": 3.51}, "neighbours": {"Ba": "8 Au (4 at 3.51 and 4 at 3.55 Å), 6 Ge (4 at 3.54 and 2 at 3.66 Å) and 2 Sn at 3.66 Å [1 more Ge at 3.95 Å]", "Au1 and Au2": "4 Ge at 2.68 Å, 4 Au at 3.29 Å and 4 Ba at 3.51 Å", "Au3": "3 Ge (1 at 2.62 and 2 at 2.77 Å), 2 Sn at 2.77 Å and 4 Ba at 3.55 Å", "Sn": "4 Au at 2.77 Å, 4 Ge at 3.29 Å and 4 Ba at 3.66 Å [distorted cuboctahedron]", "Ge1": "4 Au at 2.77 Å, 4 Sn at 3.29 Å and 4 Ba at 3.66 Å [distorted cuboctahedron]", "Ge2": "5 Au (1 at 2.62 and 4 at 2.68 Å) and 4 Ba at 3.54 Å [1 more Ba at 3.95 Å]"}, "lowest_mixture_of_other_formulas": [{"formula": "BaAu3Ge", "space_group": "P4/nmm", "share_of_atoms": 0.433, "formation_energy_eV_per_atom": -0.582, "structure_is_by_analogy": true}, {"formula": "BaAu2Sn2", "space_group": "P4/nmm", "share_of_atoms": 0.25, "formation_energy_eV_per_atom": -0.641}, {"formula": "Ba4Au3Ge20", "space_group": "Pm-3n", "share_of_atoms": 0.228, "formation_energy_eV_per_atom": -0.365, "structure_is_from": "the Materials Project"}, {"formula": "Ba2AuGe3", "space_group": "Fmmm", "share_of_atoms": 0.089, "formation_energy_eV_per_atom": -0.731, "structure_is_from": "OQMD"}], "energy_above_that_mixture_meV_per_atom": 15}, "notes_on_the_results": {"notes": ["No lower state came from starting with parallel spins."]}, "run_times": {"relaxation_and_ground_state": ["The learned potential PET-MAD, first guess at the structure, which DFT may not use (10 atoms): 16 s on 4 vCPUs (AMD EPYC).", "Our DFT code, r²SCAN single point, 5 runs (10 atoms): from 8 s (128 k-points, light settings) to 25 s (384 k-points) on 4 vCPUs (AMD EPYC), summing to 84 s.", "Our DFT code, r²SCAN relaxation (10 atoms, 192 k-points, 4 steps): 11 s on 16 vCPUs (AMD EPYC).", "Our DFT code, r²SCAN single point with band energies (10 atoms, 196 k-points, bands at 111 k-points): 14 s on 16 vCPUs (AMD EPYC).", "Our DFT code, r²SCAN single point with density of states (10 atoms, 147 k-points, 1,176-point k-mesh for the density of states): 17 s on 16 vCPUs (AMD EPYC).", "Our DFT code, r²SCAN+SOC single point with density of states (10 atoms, 147 k-points, 1,176-point k-mesh for the density of states): 45 s on 16 vCPUs (AMD EPYC).", "Together these used 30 vCPU-minutes."]}}